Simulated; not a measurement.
{"material": "amorphous Sb₅₇Ge₈S₃₅", "family": "selector and phase-change alloys", "design": {"base": "Sb", "second": "Ge", "second_percent": 8, "third": "S", "third_percent": 35, "fourth": null, "fourth_percent": 0}, "nominal_atomic_percent": {"Ge": 8.0, "S": 35.0, "Sb": 57.0}, "method": "One cell of this glass, which learned potentials quenched from the melt and DFT then relaxed. One cell's values scatter about the glass's. The melts were cooled under a load, which was chosen to bring six trial glasses near their measured densities. So fast a quench leaves more disorder than a real glass has, and the composition may really crystallise or unmix. VASP then calculated the cells in r²SCAN+rVV10 at one k-point, without spin. A cell counts as relaxed if no force is over 0.15 eV/Å. A learned potential proposes how the ions follow a strain or a field, and directions in which it slides are pinned. That can leave one cell's modulus a fifth too high. The moduli are Voigt's averages, an upper bound. Neighbours are counted within 0.4 Å of the sum of their covalent radii but not across four-membered rings, and their means are over the atoms. The mean bond length averages each kind of bond's median. The formation energy is from the elements' crystals and molecules, whose runs had their own cutoff and k-meshes, with no correction. The electrons' responses are plain r²SCAN's. The spectrum is of independent electrons on a finer mesh, with the empty bands raised by HSE06's shift. Tauc's line is fitted where α is 100,000 to 400,000 per cm. The index is at 1550 nm, from that spectrum alone. The index leaves out the defects' absorption, below the Tauc gap or under 0.25 eV in r²SCAN. A nearly gapless cell's index can be a fifth from the others'.", "check_against_measurements": {"summary": "Against measurements on chalcogenide films and glasses, this method's mean error, and its root-mean-square error in a change, were: density 3% low and 4% (32 cases, and 1 with no value); Young's modulus 14% low and 20% (32 cases); index 7% high and 11% (18 cases); dielectric constant κ 4% high and 24% (8 cases, and 2 with no value); Tauc gap 22% low and 29% (27 cases). Over amorphous materials of all sorts, they were 1% high and 2% for 50 bond lengths, and 1% high and 13% for 53 coordination numbers. Between like materials the Tauc gap did no better than predicting no change. There were too few cases to judge dielectric constant κ. No formation energy or thermal conductivity was compared.", "properties": {"density": {"bar": "met", "least_change_taken_as_resolved": "10%"}, "Young's modulus": {"bar": "missed, with an error in a change of 20%, against a bar of 13% and 44% for predicting no change", "least_change_taken_as_resolved": "22%"}, "refractive index": {"bar": "missed, with an error in a change of 11%, against a bar of 3.5% and 22% for predicting no change", "least_change_taken_as_resolved": "13%"}, "mean bond length": {"bar": "missed, with an error in a change of 2.7% among films, against a bar of 2% and 22% for predicting no change", "least_change_taken_as_resolved": "4%"}, "mean coordination number": {"bar": "missed, with an error in a change of 13% (15% among films), against a bar of 10% and 69% for predicting no change", "least_change_taken_as_resolved": "17%"}}, "failed": {"Tauc gap, between like materials": "an error in a change of 29%, against a bar of 9% and 24% for predicting no change"}}, "atoms_in_the_cell": {"Ge": 8, "S": 34, "Sb": 56}, "density_g_per_cm3": 4.915, "youngs_modulus_gpa": 28.198, "mean_coordination": 2.776, "mean_bond_length_angstrom": 2.637, "formation_energy_ev_per_atom": -0.062, "bulk_modulus_gpa": 18.278, "shear_modulus_gpa": 11.344, "failures": [], "structure_from_the_learned_potential": {"cubic_cell_side_angstrom": 14.092, "positions_angstrom": {"Ge": [[10.459, 0.275, 11.003], [4.163, 8.59, 13.861], [11.552, 7.404, 4.957], [10.871, 13.728, 0.527], [6.462, 6.24, 12.718], [7.825, 12.617, 9.844], [6.861, 0.054, 11.438], [5.216, 10.216, 2.656]], "S": [[5.941, 8.741, 1.074], [7.924, 13.625, 7.891], [4.258, 11.947, 1.513], [7.522, 2.865, 3.294], [3.219, 6.109, 2.984], [7.052, 7.594, 11.06], [5.119, 1.354, 10.971], [2.371, 2.926, 12.764], [1.89, 3.749, 9.027], [0.95, 7.613, 5.735], [6.736, 4.198, 11.981], [13.057, 13.331, 9.916], [4.975, 3.732, 1.188], [7.235, 10.733, 3.447], [6.72, 10.703, 9.677], [12.82, 2.699, 8.677], [8.633, 1.262, 12.088], [6.027, 12.946, 13.071], [10.18, 1.593, 1.426], [12.993, 4.078, 0.073], [11.957, 0.245, 12.709], [2.224, 8.831, 0.782], [4.373, 9.961, 12.154], [11.206, 12.108, 7.172], [1.751, 2.831, 2.119], [11.47, 6.537, 12.587], [4.212, 6.507, 13.001], [9.835, 12.173, 10.694], [1.957, 0.389, 8.575], [5.705, 13.517, 5.226], [7.823, 6.251, 0.392], [9.561, 8.223, 5.496], [0.996, 12.52, 13.927], [11.398, 6.84, 2.76]], "Sb": [[3.562, 9.112, 4.409], [7.484, 13.009, 2.486], [13.953, 7.513, 9.399], [7.753, 1.941, 0.978], [7.815, 6.862, 4.248], [7.6, 3.191, 6.758], [4.285, 5.996, 6.763], [12.657, 10.624, 12.024], [10.678, 3.243, 5.338], [2.827, 4.867, 0.851], [0.487, 12.41, 8.184], [3.979, 2.933, 5.134], [2.216, 11.501, 5.571], [12.815, 12.682, 2.073], [12.567, 1.938, 3.591], [2.107, 13.264, 11.868], [12.596, 10.045, 0.762], [8.759, 4.179, 13.454], [13.314, 9.379, 5.2], [0.481, 2.176, 14.083], [4.196, 0.654, 13.173], [10.526, 8.73, 11.85], [1.927, 11.198, 1.721], [5.081, 2.073, 7.665], [9.922, 8.483, 8.979], [9.567, 13.617, 4.383], [12.296, 4.254, 10.675], [9.383, 4.575, 3.111], [4.323, 8.24, 8.501], [11.032, 11.232, 3.764], [9.849, 9.79, 1.571], [12.268, 10.019, 7.986], [13.712, 7.505, 2.175], [4.513, 12.35, 7.074], [10.69, 1.417, 8.465], [8.878, 12.06, 0.133], [13.794, 6.371, 13.558], [1.686, 8.868, 7.728], [8.91, 3.526, 9.282], [1.351, 3.862, 5.86], [5.328, 4.838, 3.367], [8.857, 11.772, 6.477], [7.144, 6.013, 6.924], [0.436, 1.156, 10.334], [6.855, 9.901, 12.024], [12.443, 5.284, 6.315], [0.193, 1.184, 5.788], [4.428, 0.623, 3.538], [1.007, 5.248, 10.774], [4.274, 4.398, 9.147], [1.752, 13.764, 3.836], [0.089, 4.321, 3.308], [5.614, 9.706, 6.389], [0.926, 9.097, 11.522], [10.799, 5.699, 8.667], [2.377, 11.124, 9.919]]}}, "structure_relaxed_by_dft": {"cubic_cell_side_angstrom": 14.208, "positions_angstrom": {"Ge": [[10.409, 0.295, 11.127], [4.234, 8.615, 14.07], [11.726, 7.443, 4.919], [10.872, 13.824, 0.466], [6.474, 6.313, 12.871], [7.787, 12.766, 9.907], [6.828, 0.101, 11.516], [5.286, 10.332, 2.696]], "S": [[6.027, 8.803, 1.165], [7.938, 13.667, 7.895], [4.399, 12.053, 1.491], [7.646, 2.971, 3.277], [3.272, 6.086, 3.038], [7.041, 7.714, 11.237], [5.097, 1.449, 11.099], [2.418, 2.951, 12.795], [1.887, 3.76, 9.083], [1.075, 7.44, 5.907], [6.783, 4.281, 12.087], [13.148, 13.438, 10.028], [5.029, 3.747, 1.225], [7.29, 10.822, 3.558], [6.646, 10.853, 9.802], [12.85, 2.729, 8.752], [8.628, 1.258, 12.241], [6.039, 13.107, 13.167], [10.127, 1.445, 1.568], [13.228, 4.241, 0.168], [11.933, 0.335, 12.778], [2.326, 8.889, 0.924], [4.345, 10.04, 12.377], [11.189, 11.973, 7.382], [1.816, 2.581, 2.014], [11.293, 6.455, 12.505], [4.246, 6.539, 13.216], [9.775, 12.318, 10.827], [1.754, 0.384, 8.405], [5.855, 13.636, 5.16], [7.854, 6.268, 0.427], [9.746, 8.327, 5.499], [1.094, 12.546, 13.855], [11.567, 6.925, 2.695]], "Sb": [[3.564, 9.294, 4.459], [7.686, 13.076, 2.596], [14.076, 7.689, 9.686], [7.759, 1.993, 0.987], [7.987, 6.956, 4.318], [7.704, 3.245, 6.807], [4.358, 6.047, 6.793], [12.64, 10.689, 12.095], [10.872, 3.291, 5.262], [2.77, 4.724, 0.98], [0.351, 12.418, 8.289], [4.118, 2.934, 5.073], [2.333, 11.68, 5.656], [12.908, 12.938, 1.959], [12.877, 2.402, 3.35], [2.189, 13.448, 11.867], [12.886, 10.271, 0.729], [8.799, 4.209, 13.572], [13.668, 9.246, 5.059], [0.514, 2.23, 14.16], [4.169, 0.745, 13.307], [10.514, 8.759, 12.054], [2.035, 11.334, 1.615], [5.181, 2.111, 7.613], [9.881, 8.481, 9.245], [9.768, 13.518, 4.529], [12.232, 4.386, 10.683], [9.515, 4.688, 3.118], [4.329, 8.262, 8.589], [11.402, 11.315, 3.779], [10.16, 9.838, 1.618], [12.239, 9.791, 8.097], [13.95, 7.54, 2.325], [4.656, 12.577, 7.105], [10.755, 1.404, 8.6], [8.971, 12.002, 0.226], [13.624, 6.534, 13.504], [1.662, 8.859, 7.837], [8.91, 3.529, 9.426], [1.542, 3.663, 6.069], [5.435, 4.938, 3.322], [8.904, 11.708, 6.595], [7.231, 6.084, 6.981], [0.407, 1.218, 10.264], [6.815, 10.057, 12.157], [12.72, 5.302, 6.193], [0.151, 1.165, 5.561], [4.533, 0.608, 3.474], [0.834, 5.317, 11.0], [4.262, 4.371, 9.151], [1.872, 13.813, 3.803], [0.165, 4.837, 3.805], [5.587, 9.825, 6.522], [0.972, 9.388, 11.71], [10.677, 5.737, 8.58], [2.405, 11.273, 9.979]]}}, "run_times": ["melt and quench on a learned NEP in LAMMPS, and an anneal on PET-MAD-S 1.6, 6 runs (98 to 102 atoms): 950 to 1,384 s each on 4 vCPUs (AMD EPYC).", "r²SCAN+rVV10 relaxation in VASP, 6 runs (98 to 102 atoms): 401 to 1,994 s each on 16 vCPUs (AMD EPYC, Intel Xeon).", "r²SCAN response to a field in VASP, with no result, 3 runs: 49 to 10,507 s each on 16 vCPUs (AMD EPYC, Intel Xeon).", "r²SCAN+rVV10 elastic constants in VASP, 6 runs (98 to 102 atoms): 684 to 1,472 s each on 16 vCPUs (AMD EPYC, Intel Xeon).", "HSE06 levels in VASP, 4 runs (98 to 102 atoms): 137 to 268 s each on 16 vCPUs (AMD EPYC, Intel Xeon).", "r²SCAN optical spectrum in VASP, 4 runs (98 to 102 atoms): 442 to 562 s each on 16 vCPUs (AMD EPYC).", "r²SCAN response to a field in VASP (102 atoms): 11,992 s on 16 vCPUs (AMD EPYC)."]}